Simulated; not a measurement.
{"formula": "Ba2PdZn3Ga4", "space_group": "P-4m2", "property": "relaxed structure and formation energy", "method": {"name": "r²SCAN", "program": "dft", "known_error": "On alloys and other crystals with few anions or none in our tests, it missed measured formation enthalpies by 0.05 eV per atom and volumes by 1.5% on average. Its competing phases and elements may have used any of our builds. Put on one zero, their energies agreed within 0.13 meV per atom in nine of ten, but about one magnetic run in fifty ended in another state."}, "notes": ["A learned potential took the relaxation's first steps, and DFT finished it. No distortion of lower symmetry was looked for, except any that an order of spins or orbitals brings, so the crystal may be unstable against one.", "The hull is built from a list of measured and predicted phases of these elements, in the same method. Most of those were relaxed by a learned potential and then loosely by DFT, which in a few left the potential's cell as it was.", "In our tests the cohesive energies of 22 transition metals missed by 0.4 eV per atom on average, and a compound carries its elements' errors in proportion.", "The states at the Fermi level are averaged over about 0.1 eV.", "A label such as Zn1 counts that element's sites, in the structure's order.", "Our list of phases has no other structure of this formula, so none was compared."], "values": {"formation_energy_eV_per_atom": -0.445, "energy_above_hull_meV_per_atom": 53, "cohesive_energy_eV_per_atom": 2.84, "band_gap_eV": 0.0, "states_at_fermi_level_per_eV_per_atom": 0.39, "unenhanced_sommerfeld_coefficient_mJ_per_K2_per_mol_of_atoms": 0.91, "density_g_per_cm3": 6.5, "volume_Å3_per_atom": 21.85, "magnetic_order": "none", "dimensions_of_bonding": 3, "is_polar": false, "nearest_neighbours_Å": {"Pd–Ga": 2.57, "Zn–Ga": 2.57, "Ba–Zn": 3.46}, "neighbours": {"Ba": "6 Zn (4 at 3.46 and 2 at 3.47 Å), 2 Pd at 3.47 Å and 8 Ga (4 at 3.50 and 4 at 3.52 Å)", "Pd": "4 Ga at 2.57 Å, 4 Zn at 3.20 Å and 4 Ba at 3.47 Å", "Zn1": "4 Ga at 2.57 Å, 4 Pd at 3.20 Å and 4 Ba at 3.47 Å", "Zn2": "5 Ga (4 at 2.65 and 1 at 2.74 Å) and 4 Ba at 3.46 Å", "Ga1 and Ga2": "4 Zn at 2.65 Å, 4 Ga at 3.20 Å and 4 Ba at 3.52 Å [distorted cuboctahedron]", "Ga3": "2 Pd at 2.57 Å, 3 Zn (2 at 2.57 and 1 at 2.74 Å) and 4 Ba at 3.50 Å"}, "lowest_mixture_of_other_formulas": [{"formula": "BaGa2", "space_group": "P6/mmm", "share_of_atoms": 0.508, "formation_energy_eV_per_atom": -0.577, "structure_is_from": "the Materials Project"}, {"formula": "BaZn13", "space_group": "Fm-3c", "share_of_atoms": 0.215, "formation_energy_eV_per_atom": -0.216, "structure_is_from": "the Materials Project"}, {"formula": "PdZn", "space_group": "P4/mmm", "share_of_atoms": 0.2, "formation_energy_eV_per_atom": -0.596, "structure_is_from": "the Materials Project"}, {"formula": "BaGa4", "space_group": "I4/mmm", "share_of_atoms": 0.077, "formation_energy_eV_per_atom": -0.509, "structure_is_from": "the Materials Project"}], "energy_above_that_mixture_meV_per_atom": 53}, "structure": {"cell": {"a": 4.525, "c": 10.672}, "sites": [["Ba", "2g", 0, 0.5, 0.2468], ["Pd", "1a", 0, 0, 0], ["Zn", "1b", 0.5, 0.5, 0], ["Zn", "2g", 0, 0.5, 0.6296], ["Ga", "1c", 0.5, 0.5, 0.5], ["Ga", "1d", 0, 0, 0.5], ["Ga", "2g", 0, 0.5, 0.8867]], "relaxed_in": "r²SCAN", "before_relaxation": {"source": "a calculated one from the Alexandria database", "space_group": "P-4m2", "cell": {"a": 4.619, "c": 10.556}, "sites": [["Ba", "2g", 0, 0.5, 0.2476], ["Pd", "1a", 0, 0, 0], ["Zn", "1b", 0.5, 0.5, 0], ["Zn", "2g", 0, 0.5, 0.6296], ["Ga", "1c", 0.5, 0.5, 0.5], ["Ga", "1d", 0, 0, 0.5], ["Ga", "2g", 0, 0.5, 0.8865]]}}, "notes_on_the_results": {"notes": ["The formation energy is relative to bcc Ba, fcc Pd (ferromagnetic in r²SCAN, unlike the real metal; the moments lower that metal by about 10 meV per Pd atom), hcp Zn and α-Ga.", "No lower state came from starting with parallel spins."]}, "run_times": {"relaxation_and_ground_state": ["The learned potential PET-MAD, first guess at the structure, which DFT may not use (10 atoms): 16 s on 4 vCPUs (AMD EPYC).", "r²SCAN single point, 5 runs (10 atoms): from 14 s (144 k-points, light settings) to 30 s (384 k-points) on 4 vCPUs (AMD EPYC), summing to 1.9 min.", "r²SCAN relaxation, 2 runs (10 atoms): 14 s (192 k-points, 5 steps) and 18 s (384 k-points, 4 steps) on 16 vCPUs (AMD EPYC).", "r²SCAN single point with band energies (10 atoms, 196 k-points, bands at 121 k-points): 16 s on 16 vCPUs (AMD EPYC).", "Together these used 21 vCPU-minutes."]}}